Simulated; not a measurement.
{"formula": "Na2Tl3GaI6", "space_group": "C2/m", "property": "Bader charges", "method": {"name": "r²SCAN+rVV10, with Bader's analysis of the density", "program": "our DFT code", "known_error": "In our tests on over 100 crystals, our DFT code's and VASP's mean charges of an element differed by 0.01 e in the median, and by about 0.3 e at most, in perchlorates, where our DFT code's match a calculation with all the electrons."}, "notes": ["Sites are numbered by element in the order of the structure's list, and are given only where an element's atoms differ by 0.05 e or more.", "A Bader charge is not an oxidation state: in a salt it's usually smaller, and in an alloy it also counts how the atoms share the space.", "Our own script averages the atoms' charges, and gives any maximum of the density on a bond between two like atoms of a non-metal or metalloid to those atoms.", "The values leave out spin–orbit coupling.", "The remaining notes are on the crystal's structure and ground state.", "Without spin–orbit coupling, the gap in r²SCAN+rVV10 of a halide of Tl or Pb is typically about 10% too narrow.", "With spin–orbit coupling a gap in r²SCAN+rVV10 is usually too narrow, so it needn't be nearer the real one than the gap without."], "structure": {"cell": {"a": 20.808, "b": 4.677, "c": 9.597, "beta": 105.15}, "sites": [["Na", "4i", 0.3321, 0, 0.1654], ["Tl", "2a", 0, 0, 0], ["Tl", "4i", 0.3346, 0, 0.6676], ["Ga", "2c", 0, 0, 0.5], ["I", "4i", 0.1636, 0, 0.6002], ["I", "4i", 0.1725, 0, 0.0685], ["I", "4i", 0.4921, 0, 0.2593]], "relaxed_in": "r²SCAN+rVV10", "starting_structure": "a calculated one from the Alexandria database"}, "values": {"mean_charges_e": {"Na": 0.87, "Tl": 0.58, "Ga": 0.56, "I": -0.67}, "charges_of_unlike_sites_e": {"I1": -0.67, "I2": -0.73, "I3": -0.62}, "mean_basin_volumes_Å3": {"Na": 10.4, "Tl": 33.4, "Ga": 24.6, "I": 50.9}}, "ground_state": {"method": "r²SCAN+rVV10", "program": "our DFT code", "energy_above_hull_meV_per_atom": 46, "magnetic_order": "none"}, "run_times": {"this_property": ["Our DFT code, r²SCAN+rVV10 single point with Bader charges (12 atoms, 96 k-points): 20 s on 16 vCPUs (Intel Xeon)."]}}